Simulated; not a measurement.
{"formula": "SrEuBi4", "space_group": "Amm2", "property": "magnetic ordering temperature, exchange couplings and magnons", "method": {"name": "r²SCAN+U (U = 5.4 eV on Eu) linear response, with a classical Monte Carlo", "program": "The DFT code and UppASD 6.0.2"}, "notes": ["These values belong to the calculated collinear order, which may well not be the real one, and another order would have others.", "The spins are turned slightly, with all the electrons free to relax, and the energy is mapped on E = −Σ J e·e over pairs of unit vectors, so a positive J favours parallel spins.", "The model leaves out anisotropy, which can hold a collinear order against a small gain.", "The Curie–Weiss temperature is much rougher than an ordering temperature, and can have the wrong sign where couplings compete.", "A coupling's neighbours are the number of such pairs that an atom of its first site has, on average.", "The values leave out spin–orbit coupling.", "The remaining notes are on the crystal's structure and ground state.", "r²SCAN puts Eu's filled 4f levels too high, which narrows the gap of a compound of divalent Eu or closes it, and its volume can be 5% too small."], "caution": "Some of these results are doubtful; see the notes after them.", "structure": {"cell": {"a": 4.555, "b": 4.83, "c": 17.63}, "sites": [["Sr", "2a", 0, 0, 0], ["Eu", "2b", 0.5, 0, 0.2047], ["Bi", "2a", 0, 0, 0.3547], ["Bi", "2a", 0, 0, 0.672], ["Bi", "2b", 0.5, 0, 0.549], ["Bi", "2b", 0.5, 0, 0.8439]], "relaxed_in": "r²SCAN+rVV10", "starting_structure": "a guess, made by putting other elements into another crystal's structure, and relaxing or resizing it with learned potentials"}, "values": {"neel_temperature_K": null, "mean_field_temperature_K": null, "curie_weiss_temperature_K": -27, "model_keeps_the_order": false, "magnon_bandwidth_meV": null, "mean_spins_with_what_they_induce_μB": {"Eu": 7.02}, "chief_couplings": [{"pair": "Eu–Eu", "distance_Å": 4.55, "neighbours": 2, "spins": "parallel", "J_meV": 0.21}, {"pair": "Eu–Eu", "distance_Å": 4.83, "neighbours": 2, "spins": "opposed", "J_meV": -0.36}, {"pair": "Eu–Eu", "distance_Å": 6.64, "neighbours": 4, "spins": "opposed", "J_meV": -1.49}, {"pair": "Eu–Eu", "distance_Å": 9.11, "neighbours": 2, "spins": "parallel", "J_meV": -0.14}, {"pair": "Eu–Eu", "distance_Å": 10.21, "neighbours": 8, "spins": "half opposed", "J_meV": 0.06}, {"pair": "Eu–Eu", "distance_Å": 10.68, "neighbours": 4, "spins": "parallel", "J_meV": -0.13}, {"pair": "Eu–Eu", "distance_Å": 11.4, "neighbours": 2, "spins": "parallel", "J_meV": -0.14}]}, "ground_state": {"method": "r²SCAN+rVV10", "program": "dft", "energy_above_hull_meV_per_atom": 1, "magnetic_order": "antiferromagnetic"}, "notes_on_the_results": {"notes": ["Europium's couplings are weak, so they can be sensitive to the PAW data, to the U, and to the orbitals on which that acts, which here are orthogonalised pseudo-atomic ones.", "In this calculation it is a metal.", "All of one atom's couplings add up to: Eu +5.99 meV. In such a sum each counts as positive where it favours this order. The model fades them out between 12 and 24 Å, and each sum is of the faded ones, though the chief couplings are given whole. In the model, parallel spins lie 6.6 meV per spin above this order, with the structure held.", "Cooled in UppASD, the model ends in a spiral or canted state, 0.12 meV per spin below this order. That gain is 4.0% of the cooled state's energy. In that state the Eu–Eu pairs at 6.64 Å that are opposed in this order have a mean cosine of −0.94, and the Eu–Eu pairs at 11.40 Å that are parallel in this order have a mean cosine of −0.50.", "In a classical Monte Carlo (UppASD) the cooled state orders at 14 K, against 24 K in mean field. Since that state isn't the collinear order that was calculated, neither of its temperatures is given as a value. Couplings from small turns may not hold so far from the calculated order, so they suggest only that turning some spins would lower it.", "The response is on a k-mesh of 252 points, with a smearing of 0.1 eV.", "A metal's distant couplings converge slowly. In our test on 142 metals of up to 16 atoms, by the force theorem, a k-mesh 1.5 times as fine, with the couplings faded out by 36 Å, changed the mean-field temperature by a median 1%. It changed those stiffnesses and magnon speeds that we would give as values by a median 3%, and one in ten by over 14%, and it reversed the order's stability against small turns in 9 of the metals.", "The remaining notes are on the crystal's structure and ground state.", "The crystal's relaxation began in space group Pm with 6 atoms in the primitive cell, and ended within 0.03 Å of the higher symmetry of space group Amm2.", "r²SCAN+rVV10 can choose the wrong magnetic order in a metal."]}, "run_times": {"this_property": ["r²SCAN+U single point (12 atoms, 36 k-points, spin-polarised, light settings): 55 s on 4 vCPUs (Intel Xeon).", "r²SCAN+U single point with exchange couplings (12 atoms, 252 k-points, spin-polarised): 11 min on 60 vCPUs (Intel Xeon).", "UppASD, classical Heisenberg Monte Carlo temperature scan with the model's ground state (2 spins and 304 couplings per cell, supercells of some thousands of spins): 3.5 min on 2 vCPUs (AMD EPYC).", "Together these used 11 vCPU-hours."]}}